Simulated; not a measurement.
{"formula": "Ba3Po2Se", "space_group": "P-3m1", "property": "orbital make-up of the electronic states", "method": {"name": "r²SCAN+rVV10, with Löwdin's projections of the states", "program": "our DFT code", "known_error": "In our tests on 61 crystals, our DFT code and VASP agreed within 0.05 eV on a centre and 1 point on a share nine times in ten, but another choice of orbitals often changes a share by 10 to 60% of itself, and typically moves a centre by 0.1 eV, or by 0.3 for an early metal's d and 0.7 for a metal's p."}, "notes": ["Our DFT code projects the states on free atoms' orbitals, made orthogonal by Löwdin's method, and our own script averages over energy, so counts and shares are approximate.", "A shell's centre is the mean energy of the middle 80% of its filled states, over all its element's atoms, and its marks are the means around their 10% and 90% points. Its count includes its share of the bonds, so a formally empty shell has one too.", "Energies are from the valence-band top, and states are counted down to −17 eV. A shell may have gaps between its marks, so its centre is a mean and needn't be a level. Weight in a distant band can pull a mark far out, and the centre too.", "The shares of the highest filled and the lowest empty state are means over any states that are degenerate with them. Those within 0.3 eV can differ, since a flatter band nearby can outweigh that state.", "The rest of the states lies in shells that aren't named, such as most elements' outer s, or in no orbital, as between the atoms. Most metals' empty p shells aren't projected on, so their neighbours' counts and shares take in part of that weight.", "The empty d shell of Ba is projected on for the shares, and not for the counts.", "The d shell of Ba is wide enough to take in part of the neighbours' states, so its weight in the filled states can be too high.", "These states are calculated without spin–orbit coupling, which would split Ba 5p, Po 6p and Se 4p.", "The remaining notes are on the crystal's structure and ground state.", "Nearly all the compounds of Po from which the hull is built are copies of like elements' compounds, so a missing competing phase is likelier than usual.", "Without spin–orbit coupling, the gap in r²SCAN+rVV10 of a compound of Pb, Bi or Po can be far wider than the real one, as it is in PbTe and Bi₂Te₃.", "With spin–orbit coupling a gap in r²SCAN+rVV10 is usually too narrow, so it needn't be nearer the real one than the gap without."], "structure": {"cell": {"a": 4.916, "c": 12.101}, "sites": [["Ba", "1a", 0, 0, 0], ["Ba", "2d", "1/3", "2/3", 0.3506], ["Po", "2d", "1/3", "2/3", 0.8249], ["Se", "1b", 0, 0, 0.5]], "relaxed_in": "r²SCAN+rVV10", "starting_structure": "a guess, made by putting other elements into another crystal's structure, with its cell estimated from like compounds, by learned potentials and a fit to DFT's volumes"}, "values": {"filled_shells": {"Ba 5p": {"electrons_per_atom": 6.0, "centre_eV": -12.82, "lower_mark_eV": -13.2, "upper_mark_eV": -12.1}, "Po 6p": {"electrons_per_atom": 5.4, "centre_eV": -0.98, "lower_mark_eV": -1.8, "upper_mark_eV": -0.5}, "Se 4p": {"electrons_per_atom": 5.5, "centre_eV": -1.6, "lower_mark_eV": -2.1, "upper_mark_eV": -1.0}}, "shares_within_0.3_eV_of_the_valence_band_top_percent": {"Po 6p": 81, "Ba 5d": 10, "Se 4p": 6, "the rest": 2}, "shares_within_0.3_eV_of_the_conduction_band_bottom_percent": {"Ba 5d": 95, "Po 6p": 2, "Se 4p": 1, "the rest": 3}, "shares_of_the_highest_filled_state_percent": {"Po 6p": 85, "Se 4p": 9, "Ba 5d": 3, "the rest": 2}, "shares_of_the_lowest_empty_state_percent": {"Ba 5d": 98, "the rest": 2}}, "ground_state": {"method": "r²SCAN+rVV10", "program": "our DFT code", "energy_above_hull_meV_per_atom": 19, "magnetic_order": "none"}, "notes_on_the_results": {"notes": ["The highest energy at which Ba 5p holds most of the states is −12.62 eV, and the next band begins 0.85 eV above that."]}, "run_times": {"this_property": ["Our DFT code, r²SCAN+rVV10 single point with density of states, 2 runs (6 atoms, 108 k-points, 845-point k-mesh for the density of states): 19 to 28 s each on 16 vCPUs (Intel Xeon).", "Of these, the runs added for the analysis of the shells (methods run: r²SCAN+rVV10) used 7.5 vCPU-minutes.", "Of these, the runs added for the analysis of the band edges (methods run: r²SCAN+rVV10) used 5.1 vCPU-minutes.", "A calculation may also rest on runs that weren't added for it."]}}